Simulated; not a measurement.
{"formula": "Mg2Ag2Ga3", "space_group": "C2/m", "property": "relaxed structure and formation energy", "method": {"name": "r²SCAN", "program": "dft", "known_error": "On alloys and other crystals with few anions or none in our tests, it missed measured formation enthalpies by 0.05 eV per atom and volumes by 1.5% on average. Its competing phases and elements may have used any of our builds. Put on one zero, their energies agreed within 0.13 meV per atom in nine of ten, but about one magnetic run in fifty ended in another state."}, "notes": ["A learned potential took the relaxation's first steps, and DFT finished it. No distortion of lower symmetry was looked for, except any that an order of spins or orbitals brings, so the crystal may be unstable against one.", "The hull is built from a list of measured and predicted phases of these elements, in the same method. Most of those were relaxed by a learned potential and then loosely by DFT, which in a few left the potential's cell as it was.", "In our tests the cohesive energies of 22 transition metals missed by 0.4 eV per atom on average, and a compound carries its elements' errors in proportion.", "The states at the Fermi level are averaged over about 0.1 eV.", "A label such as Ga1 counts that element's sites, in the structure's order.", "The formation energy is relative to hcp Mg, fcc Ag and α-Ga.", "Our list of phases has no other structure of this formula, so none was compared."], "structure": {"cell": {"a": 9.814, "b": 4.325, "c": 6.658, "beta": 114.16}, "sites": [["Mg", "4i", 0.3456, 0, 0.2204], ["Ag", "4i", 0.3631, 0, 0.7934], ["Ga", "2a", 0, 0, 0], ["Ga", "4i", 0.1107, 0, 0.4454]], "relaxed_in": "r²SCAN", "before_relaxation": {"source": "a calculated one from the Alexandria database", "space_group": "C2/m", "cell": {"a": 9.855, "b": 4.342, "c": 6.866, "beta": 114.45}, "sites": [["Mg", "4i", 0.3503, 0, 0.2238], ["Ag", "4i", 0.359, 0, 0.7953], ["Ga", "2a", 0, 0, 0], ["Ga", "4i", 0.1102, 0, 0.4421]]}}, "values": {"formation_energy_eV_per_atom": -0.079, "energy_above_hull_meV_per_atom": 60, "cohesive_energy_eV_per_atom": 2.6, "band_gap_eV": 0.0, "states_at_fermi_level_per_eV_per_atom": 0.26, "unenhanced_sommerfeld_coefficient_mJ_per_K2_per_mol_of_atoms": 0.62, "density_g_per_cm3": 6.1, "volume_Å3_per_atom": 18.42, "magnetic_order": "none", "dimensions_of_bonding": 3, "is_polar": false, "nearest_neighbours_Å": {"Ga–Ga": 2.56, "Ag–Ga": 2.61, "Mg–Ag": 2.9}, "neighbours": {"Mg": "4 Ag (1 at 2.90, 1 at 2.92 and 2 at 2.95 Å), 8 Ga at 3.01 to 3.31 Å and 2 Mg at 3.51 Å", "Ag": "5 Ga (1 at 2.61, 2 at 2.62 and 2 at 2.76 Å), 4 Mg (1 at 2.90, 1 at 2.92 and 2 at 2.95 Å) and 1 Ag at 2.96 Å", "Ga1": "4 Ag at 2.62 Å, 2 Ga at 2.71 Å and 6 Mg (2 at 3.10 and 4 at 3.31 Å)", "Ga2": "2 Ga at 2.56 and 2.71 Å, 3 Ag (1 at 2.61 and 2 at 2.76 Å) and 5 Mg (2 at 3.01, 1 at 3.22 and 2 at 3.24 Å)"}, "lowest_mixture_of_other_formulas": [{"formula": "Mg2Ga5", "space_group": "I4/mmm", "share_of_atoms": 0.5, "formation_energy_eV_per_atom": -0.137, "structure_is_from": "the Materials Project"}, {"formula": "MgAg3", "space_group": "Cmcm", "share_of_atoms": 0.286, "formation_energy_eV_per_atom": -0.13, "structure_is_by_analogy": true}, {"formula": "MgAgGa", "space_group": "P-62m", "share_of_atoms": 0.214, "formation_energy_eV_per_atom": -0.156, "structure_is_by_analogy": true}], "energy_above_that_mixture_meV_per_atom": 60}, "notes_on_the_results": {"notes": ["No moments survive from a start with parallel spins."]}, "run_times": {"relaxation_and_ground_state": ["The learned potential PET-MAD, first guess at the structure, which DFT may not use (7 atoms): 12 s on 4 vCPUs (AMD EPYC).", "r²SCAN single point, 3 runs (7 atoms): from 9 s (72 k-points, spin-polarised) to 15 s (240 k-points, spin-polarised, light settings) on 4 vCPUs (AMD EPYC), summing to 33 s.", "r²SCAN single point (7 atoms, 784 k-points): 7 s on 16 vCPUs (AMD EPYC).", "r²SCAN relaxation (7 atoms, 288 k-points, 6 steps): 12 s on 16 vCPUs (AMD EPYC).", "r²SCAN single point with band energies (7 atoms, 400 k-points, bands at 468 k-points): 10 s on 16 vCPUs (AMD EPYC).", "Together these used 11 vCPU-minutes."]}}